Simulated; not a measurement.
{"formula": "Ba2Zn3Ga4Sn", "space_group": "P-4m2", "property": "electric field gradients and quadrupole couplings", "method": {"name": "r²SCAN", "program": "dft", "known_error": "In our tests on 74 crystals, 83 quadrupole couplings of various elements lay typically 10% from the measured ones, and within 25% four times in five, though small ones can be far off."}, "notes": ["The gradients are for atoms at rest. Vzz is the tensor's principal value of largest size. A coupling is the size of eQVzz/h, for the isotope's tabulated quadrupole moment Q (Stone, IAEA, INDC(NDS)-0833, 2021). A site's number counts its element's sites in the structure's order.", "Spin–orbit coupling is left out, which can move the gradients at and beside Sn. In our tests it moved some heavy elements' by next to nothing, and Bi's in Bi₂Se₃ by over half."], "caution": "Some of these results are doubtful; see the notes after them.", "structure": {"cell": {"a": 4.53, "c": 11.158}, "sites": [["Ba", "2g", 0, 0.5, 0.257], ["Zn", "1a", 0, 0, 0], ["Zn", "2g", 0, 0.5, 0.6222], ["Ga", "1c", 0.5, 0.5, 0.5], ["Ga", "1d", 0, 0, 0.5], ["Ga", "2g", 0, 0.5, 0.8563], ["Sn", "1b", 0.5, 0.5, 0]], "relaxed_in": "r²SCAN", "starting_structure": "a calculated one from the Alexandria database"}, "values": {"sites": {"Ba": {"Vzz_1e21_V_per_m2": -3.91, "asymmetry": 0.96, "isotope": "137Ba", "quadrupole_coupling_size_MHz": 22.3, "highest_NQR_line_MHz": 12.8}, "Zn1": {"Vzz_1e21_V_per_m2": -4.1, "asymmetry": 0.0, "isotope": "67Zn", "quadrupole_coupling_size_MHz": 12.1, "highest_NQR_line_MHz": 3.63}, "Zn2": {"Vzz_1e21_V_per_m2": 0.18, "asymmetry": 0.27, "isotope": "67Zn", "quadrupole_coupling_size_MHz": 0.528, "highest_NQR_line_MHz": 0.156}, "Ga1": {"Vzz_1e21_V_per_m2": -6.92, "asymmetry": 0.0, "Vzz_axis": "along c", "isotope": "69Ga", "quadrupole_coupling_size_MHz": 28.6, "highest_NQR_line_MHz": 14.3}, "Ga2": {"Vzz_1e21_V_per_m2": -6.84, "asymmetry": 0.0, "Vzz_axis": "along c", "isotope": "69Ga", "quadrupole_coupling_size_MHz": 28.3, "highest_NQR_line_MHz": 14.1}, "Ga3": {"Vzz_1e21_V_per_m2": 2.73, "asymmetry": 0.38, "Vzz_axis": "at right angles to c", "isotope": "69Ga", "quadrupole_coupling_size_MHz": 11.3, "highest_NQR_line_MHz": 5.78}, "Sn": {"Vzz_1e21_V_per_m2": -11.6, "asymmetry": 0.0}}}, "ground_state": {"method": "r²SCAN", "program": "dft", "energy_above_hull_meV_per_atom": 64, "magnetic_order": "none"}, "notes_on_the_results": {"notes": ["By Löwdin's projections, Ga1's p orbital along the axis of Vzz holds 0.97 electrons, and the two across it 0.75 each on average; Ga2's p orbital along the axis of Vzz holds 0.97 electrons, and the two across it 0.75 each on average; Ga3's p orbital along the axis of Vzz holds 0.69 electrons, and the two across it 0.91 each on average. These counts move charge from anions to cations, so they compare only between sites with like neighbours, and to about 0.03 electron. In our tests such counts followed large changes of a gradient, but not always those of about 10%.", "At Ba, Zn1, Zn2 and Sn, a coarser mesh of k-points may change the gradient by up to a quarter, or by 0.04 × 10²¹ V/m² where it is small.", "Where the asymmetry is near 1, Vzz's sign and axis say little."]}, "run_times": {"this_property": ["r²SCAN single point with electric field gradients (10 atoms, 1,620 k-points): 28 s on 16 vCPUs (AMD EPYC).", "r²SCAN single point with electric field gradients (10 atoms, 784 k-points): 39 s on 4 vCPUs (AMD EPYC).", "r²SCAN single point (10 atoms, 384 k-points): 35 s on 4 vCPUs (AMD EPYC).", "Together these used 12 vCPU-minutes."]}}